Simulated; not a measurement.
{"property": "hyperfine couplings of a paramagnetic defect, as ESR and ENDOR would see them", "host": "silicon", "formula": "Si", "defect": "an interstitial Fe", "symbol": "Fe_i", "charge": 1, "spin_S": "3/2", "method": "Every coupling is calculated by DFT, and not measured, in the plane-wave PAW program VASP 6.6.1 (a patched build), with the tensors as in Szász, Hornos, Marsman and Gali (Phys. Rev. B 88, 075202). Each is under its method's name: the screened hybrid HSE06; DD-PBE0, an unscreened hybrid with a share of 1/ε∞ = 0.089 of exact exchange (with ε∞ from HSE06 in our DFT code); the meta-GGA r²SCAN; or the GGA PBEsol. With less exact exchange a trapped carrier tends to spread further. The cell has 216 sites, on r²SCAN's lattice from our DFT code, with the Γ point alone, a cutoff of 400 eV and the PAW files Fe_pv and Si_GW. The starting structure and the spin came from an earlier search over sites, shapes and spins, in r²SCAN and HSE06 in our DFT code. HSE06 relaxed it at that spin, aiming at forces under 0.05 eV/Å. Each method was then made self-consistent at that one structure and spin, from HSE06's orbitals. To show the one k-point's error, which is probably smaller in the hybrids, PBEsol was also run on a 2×2×2 Monkhorst–Pack mesh. The contact term includes VASP's perturbative term for the core's polarisation at Fe, which VASP finds with a GGA's potential in every method. It leaves out the frozen core's polarisation at Si. No zero-field splitting is given, since this method can't give one for spins on heavier atoms or on separate anions. The calculation is scalar-relativistic, with no spin–orbit coupling, and so has no g shift and no orbital term. It has no vibrations either. Nuclear spins, moments and abundances are from EasySpin's table, after Stone (IAEA INDC(NDS)-0658 and 0650).", "lab_check": "For transition-metal guests' own nuclei, the method missed its check against 28 measured couplings: HSE06's median error in a coupling's size was 39%, with 8 within 30%. DD-PBE0's was 39%, r²SCAN's 51% and PBEsol's 48%. Even the 16 d³ and d⁵ ions of V to Fe, which have little orbital moment, were all too small in size in HSE06, by 30 to 57%. The 5 d⁷ and d⁸ ions of Co, Ni and Cu, whose orbital term is left out, were all too large, by 15 to 216%. For nuclei other than transition-metal guests' own, the method passed its check against 73 measured couplings of 45 centres: HSE06's median error in a coupling's size was 7%, with 65 within 30%. DD-PBE0's was 7%, r²SCAN's 10% and PBEsol's 19%. HSE06's median error in 16 measured quadrupole couplings' sizes was 8%, and 58 of 71 centres had the point group of their source's model. Signs weren't checked, and many of the measured values were read from abstracts or from others' tables. Another 8 measured centres have no finished calculation.", "known_error": "In tests in HSE06 on a few centres, the largest coupling of the atom with the most spin changed by up to 7% in a cell twice as large (5 centres, in SiC, AlN, Si₃N₄ and HfO₂), by up to 3% with a higher cutoff and finer grids (9 centres), and by under 1% when relaxed further (10). In the first two of those tests, weaker couplings changed by up to 11% and 6%. All of those were at the Γ point. For five more centres in smaller cells of InGaZnO₄, In₂O₃ and ZnO, three of them at a mean-value point, the higher cutoff and finer grids changed none by over 4%. In narrower gaps the spin reaches further, and the errors are larger: for Se⁺ in Si, in PBEsol, 512 sites on a mesh changed the nearest Si's coupling by about 20%, and a weaker one by over a factor of two. Each PAW file was tested on a few small radicals or free ions, against all-electron X2C in PySCF in the same functional, with the coupling's operator by our own code. Each isotope below has VASP's error in a for the worst test with s-like spin, and for the worst with pure p or d spin, whose a comes from polarisation alone, where there was such a test. Those errors are percentages of the all-electron HSE06 value, and a positive one lies on the side away from zero. With p or d spin, much of r²SCAN's and PBEsol's difference from HSE06 in a is this error in the core's treatment, so b and the atoms' spins compare the functionals more fairly. The field gradients weren't tested in that way. Quadrupole couplings of B, Zn, Ga, Ge and In may be somewhat off. Searching 61 defects again, with three times the random moves, found a lower state at 7 of their 183 stable charges (4%).", "definitions": "Couplings are for H = S·A·I, with the state's whole spin S, and include the sign of the isotope's magnetic moment. The isotropic part a is the contact term. The axial part b is half of the dipolar principal value of largest size, so an axial tensor has a + 2b along its axis and a − b across it. At g = 2, 28.0 MHz splits a line by 1 mT. Vzz is the electric field gradient's principal value of largest size, and η is |Vxx − Vyy|/|Vzz|. In the methods other than HSE06, b and Vzz are from the principal values whose axes lie nearest to HSE06's. An atom's spin is the net spin, in electrons, of all the space that is nearer to it than to any other atom, so a vacancy's is shared among its neighbours. The parts by angular momentum are those within its PAW sphere, which misses much of a diffuse orbital and can take in some of a neighbour's. Places are in Å from the defect's middle. They and the axes are in the Cartesian frame of the primitive cell below. A small v is a vacancy.", "notes": ["In PBEsol on the mesh a level is partly filled, or a filled one lies above an empty one, so there the state isn't a gapped ground state at this spin.", "Spin lies in the d shell of Fe. Except in high-spin d⁵ and octahedral d³, the missing orbital term can change its couplings by up to a factor of three, or even their sign."], "structure_in_HSE06": {"in_words": "One Fe lies between the sites, with 10 Si at 2.42 to 2.80 Å.", "atoms_as_element_x_y_z_spin": ["Fe 0.00 0.00 0.00 2.77", "Si 1.43 1.35 -1.42 0.04", "Si -1.36 -1.43 -1.41 0.04", "Si 1.42 -1.43 1.36 0.04", "Si -1.43 1.42 1.43 0.01", "Si 0.00 2.70 0.00 0.01", "Si -2.71 -0.01 0.01 0.01", "Si 0.00 -0.01 2.71 0.01", "Si 0.02 -0.03 -2.78 -0.02", "Si 2.78 -0.03 -0.02 -0.02", "Si 0.02 -2.80 -0.02 -0.02"]}, "spin_on_all_atoms_by_element": {"HSE06": {"Fe": 2.77, "Si": 0.23}, "DD-PBE0": {"Fe": 2.52, "Si": 0.48}, "r²SCAN": {"Fe": 2.56, "Si": 0.44}, "PBEsol": {"Fe": 2.06, "Si": 0.94}, "PBEsol on the mesh": {"Fe": 2.16, "Si": 0.84}}, "isotopes": {"⁵⁷Fe": {"I": "1/2", "γ/2π_MHz/T": 1.379, "natural_abundance_percent": 2.119, "tests_on_radicals": {"with pure d spin": {"all_electron_a_in_HSE06_MHz": -40.0, "VASP's_error_percent": {"HSE06": -3, "r²SCAN": 23, "PBEsol": 2}}}}, "²⁹Si": {"I": "1/2", "γ/2π_MHz/T": -8.465, "natural_abundance_percent": 4.6832, "tests_on_radicals": {"with s-like spin": {"all_electron_a_in_HSE06_MHz": -416, "VASP's_error_percent": {"HSE06": 1, "r²SCAN": -5, "PBEsol": 2}}, "with pure p spin": {"all_electron_a_in_HSE06_MHz": -145, "VASP's_error_percent": {"HSE06": 3, "r²SCAN": -15, "PBEsol": 8}}, "VASP's_error_in_b_in_HSE06_percent": -1}}}, "about_the_shells": "No symmetry was imposed on the runs. The approximate point group has those of the crystal's operations that keep the nearby atoms within 0.07 Å (0.2 Å in a flexible network, if its bonds match), and the main spins and their couplings within 15%, in HSE06 or on a mesh if one was run. Spins and tensors are averaged over it, since the supercell and its k-point often have less symmetry than the defect. Where they split like nuclei by more than that, the group found is too low. A shell is the nuclei of one element that lie about as far from the defect's middle and whose principal values match within about 5% of the largest, by symmetry or by chance. Its values are their mean, and its place, neighbours and axis are those of one of them. Only the defect's own atoms, those with the most spin and the most strongly coupled are given, and none that lies nearly as close to the defect's image in the next cell. The values are for one frozen structure, whose spin can be gathered on fewer atoms than ESR finds. A real centre that hops or tunnels between like distortions shows their average, and one on another of the host's sites may differ.", "approximate_point_group": "C3v", "shells": [{"nucleus": "⁵⁷Fe", "count": 1, "role": "the defect's own and the one with the most spin in HSE06", "place_Å": "0.00 0.00 0.00", "neighbours": "10 Si at 2.42 to 2.80 Å", "spin_on_each_atom": {"HSE06": 2.766, "DD-PBE0": 2.517, "r²SCAN": 2.556, "PBEsol": 2.058, "PBEsol on the mesh": 2.162}, "spin_in_its_sphere_in_HSE06": {"s": 0.016, "p": 0.016, "d": 2.699}, "isotropic_a_MHz": {"HSE06": -14.5, "DD-PBE0": -12.9, "r²SCAN": -9.89, "PBEsol": -10.8, "PBEsol on the mesh": -11.0}, "core's_part_of_a_in_HSE06_MHz": -29.9, "axial_b_MHz": {"HSE06": 2.27, "DD-PBE0": 2.18, "r²SCAN": 1.77, "PBEsol": 0.66, "PBEsol on the mesh": 0.96}, "principal_values_in_HSE06_MHz": [-16.8, -16.8, -9.99], "axis_of_b_in_HSE06": "0.58 -0.58 -0.58"}, {"nucleus": "²⁹Si", "count": 3, "place_Å": "0.00 2.70 0.00", "from_the_nearest_atom_with_the_most_spin_Å": 2.7, "neighbours": "4 Si at 2.36 to 2.42 Å and 1 Fe at 2.70 Å", "spin_on_each_atom": {"HSE06": 0.012, "DD-PBE0": 0.022, "r²SCAN": 0.018, "PBEsol": 0.011, "PBEsol on the mesh": 0.016}, "spin_in_its_sphere_in_HSE06": {"s": 0.002, "p": 0.006}, "isotropic_a_MHz": {"HSE06": -6.0, "DD-PBE0": -5.7, "r²SCAN": -6.37, "PBEsol": -3.82, "PBEsol on the mesh": -5.07}, "axial_b_MHz": {"HSE06": -1.06, "DD-PBE0": -1.38, "r²SCAN": -1.31, "PBEsol": -0.87, "PBEsol on the mesh": -0.86}, "principal_values_in_HSE06_MHz": [-8.13, -5.32, -4.56], "axis_of_b_in_HSE06": "0.71 0.05 -0.71"}, {"nucleus": "²⁹Si", "count": 1, "place_Å": "-2.77 2.76 2.78", "from_the_nearest_atom_with_the_most_spin_Å": 4.8, "neighbours": "4 Si at 2.33 to 2.35 Å", "spin_on_each_atom": {"HSE06": 0.018, "DD-PBE0": 0.03, "r²SCAN": 0.032, "PBEsol": 0.025, "PBEsol on the mesh": 0.025}, "spin_in_its_sphere_in_HSE06": {"s": 0.002, "p": 0.01}, "isotropic_a_MHz": {"HSE06": -5.86, "DD-PBE0": -4.86, "r²SCAN": -6.33, "PBEsol": -0.52, "PBEsol on the mesh": -1.52}, "axial_b_MHz": {"HSE06": -1.13, "DD-PBE0": -1.78, "r²SCAN": -1.84, "PBEsol": -1.46, "PBEsol on the mesh": -1.4}, "principal_values_in_HSE06_MHz": [-8.13, -4.73, -4.73], "axis_of_b_in_HSE06": "0.58 -0.58 -0.58"}, {"nucleus": "²⁹Si", "count": 1, "place_Å": "-1.43 1.42 1.43", "from_the_nearest_atom_with_the_most_spin_Å": 2.47, "neighbours": "4 Si at 2.33 to 2.39 Å and 1 Fe at 2.47 Å", "spin_on_each_atom": {"HSE06": 0.011, "DD-PBE0": 0.029, "r²SCAN": 0.027, "PBEsol": 0.054, "PBEsol on the mesh": 0.051}, "spin_in_its_sphere_in_HSE06": {"s": -0.002, "p": 0.003, "d": 0.003}, "isotropic_a_MHz": {"HSE06": 5.09, "DD-PBE0": 4.31, "r²SCAN": 1.82, "PBEsol": 1.25, "PBEsol on the mesh": 0.94}, "axial_b_MHz": {"HSE06": 0.97, "DD-PBE0": 1.1, "r²SCAN": 1.22, "PBEsol": 1.14, "PBEsol on the mesh": 1.16}, "principal_values_in_HSE06_MHz": [7.02, 4.12, 4.12], "axis_of_b_in_HSE06": "0.58 -0.58 -0.58"}, {"nucleus": "²⁹Si", "count": 3, "place_Å": "2.78 -0.03 -0.02", "from_the_nearest_atom_with_the_most_spin_Å": 2.78, "neighbours": "4 Si at 2.35 to 2.39 Å and 1 Fe at 2.78 Å", "spin_on_each_atom": {"HSE06": -0.018, "DD-PBE0": -0.012, "r²SCAN": -0.019, "PBEsol": -0.004, "PBEsol on the mesh": 0.0}, "spin_in_its_sphere_in_HSE06": {"s": 0.001, "p": -0.01, "d": 0.002}, "isotropic_a_MHz": {"HSE06": -4.22, "DD-PBE0": -4.79, "r²SCAN": -3.73, "PBEsol": -4.67, "PBEsol on the mesh": -5.72}, "axial_b_MHz": {"HSE06": 0.73, "DD-PBE0": 0.78, "r²SCAN": 0.91, "PBEsol": 0.75, "PBEsol on the mesh": 0.45}, "principal_values_in_HSE06_MHz": [-5.38, -4.52, -2.76], "axis_of_b_in_HSE06": "0.00 0.71 -0.71"}, {"nucleus": "²⁹Si", "count": 3, "place_Å": "4.11 -1.40 -1.39", "from_the_nearest_atom_with_the_most_spin_Å": 4.56, "neighbours": "4 Si at 2.35 to 2.36 Å", "spin_on_each_atom": {"HSE06": 0.005, "DD-PBE0": 0.007, "r²SCAN": 0.007, "PBEsol": 0.009, "PBEsol on the mesh": 0.009}, "spin_in_its_sphere_in_HSE06": {"s": 0.001, "p": 0.003}, "isotropic_a_MHz": {"HSE06": -2.93, "DD-PBE0": -3.08, "r²SCAN": -3.44, "PBEsol": -2.85, "PBEsol on the mesh": -3.58}, "axial_b_MHz": {"HSE06": -0.4, "DD-PBE0": -0.47, "r²SCAN": -0.45, "PBEsol": -0.61, "PBEsol on the mesh": -0.48}, "principal_values_in_HSE06_MHz": [-3.72, -2.58, -2.49], "axis_of_b_in_HSE06": "0.72 -0.49 -0.49"}, {"nucleus": "²⁹Si", "count": 3, "place_Å": "4.11 1.35 1.36", "from_the_nearest_atom_with_the_most_spin_Å": 4.53, "neighbours": "4 Si at 2.35 to 2.36 Å", "spin_on_each_atom": {"HSE06": 0.004, "DD-PBE0": 0.005, "r²SCAN": 0.005, "PBEsol": 0.006, "PBEsol on the mesh": 0.007}, "spin_in_its_sphere_in_HSE06": {"s": 0.001, "p": 0.002}, "isotropic_a_MHz": {"HSE06": -2.25, "DD-PBE0": -2.35, "r²SCAN": -2.46, "PBEsol": -1.84, "PBEsol on the mesh": -2.66}, "axial_b_MHz": {"HSE06": -0.31, "DD-PBE0": -0.38, "r²SCAN": -0.36, "PBEsol": -0.36, "PBEsol on the mesh": -0.36}, "principal_values_in_HSE06_MHz": [-2.87, -1.98, -1.89], "axis_of_b_in_HSE06": "0.73 0.48 0.48"}, {"nucleus": "²⁹Si", "count": 3, "place_Å": "-1.36 -1.43 -1.41", "from_the_nearest_atom_with_the_most_spin_Å": 2.43, "neighbours": "4 Si at 2.35 to 2.42 Å and 1 Fe at 2.43 Å", "spin_on_each_atom": {"HSE06": 0.038, "DD-PBE0": 0.053, "r²SCAN": 0.054, "PBEsol": 0.06, "PBEsol on the mesh": 0.059}, "spin_in_its_sphere_in_HSE06": {"s": 0.001, "p": 0.019, "d": -0.003}, "isotropic_a_MHz": {"HSE06": -1.55, "DD-PBE0": 0.13, "r²SCAN": -4.74, "PBEsol": 1.96, "PBEsol on the mesh": 0.96}, "axial_b_MHz": {"HSE06": 1.03, "DD-PBE0": 1.45, "r²SCAN": 1.64, "PBEsol": 1.71, "PBEsol on the mesh": 1.59}, "principal_values_in_HSE06_MHz": [-2.68, -2.48, 0.52], "axis_of_b_in_HSE06": "0.48 0.62 0.62"}], "agreement_between_methods": {"about": "Each is against HSE06. The overlap is 1 − Σ|s − s′|/Σ(|s| + |s′|) over all atoms, and is 1 where their spins are the same. The counts and the mean are over the shells above that have a principal value of 5 MHz or more in HSE06, and the mean is of the changes' sizes, in the principal value whose axis lies nearest to that of HSE06's largest.", "DD-PBE0": {"overlap_of_the_atoms'_spins": 0.92, "shells_with_the_same_sign_of_a": "5 of 5", "same_strongest_shell": true, "mean_change_in_the_largest_principal_value_percent": 8}, "r²SCAN": {"overlap_of_the_atoms'_spins": 0.93, "shells_with_the_same_sign_of_a": "5 of 5", "same_strongest_shell": true, "mean_change_in_the_largest_principal_value_percent": 22}, "PBEsol": {"overlap_of_the_atoms'_spins": 0.77, "shells_with_the_same_sign_of_a": "5 of 5", "same_strongest_shell": true, "mean_change_in_the_largest_principal_value_percent": 37}}, "host_crystal": {"space_group": "Fd-3m", "primitive_cell_Å": ["0.0000 2.7221 -2.7221", "-2.7221 -2.7221 0.0000", "0.0000 2.7221 2.7221"], "supercell_matrix": [[-3, -6, -3], [-3, 0, 3], [-3, 0, -3]], "nearest_image_Å": 16.3}, "run_times": ["a rough start in PBEsol or PBEsol+U, an HSE06 relaxation, and the couplings in HSE06 and then in the three other methods, and in PBEsol on a mesh, in VASP (217 atoms): 5,159 s on 32 vCPUs (Intel Xeon)."]}